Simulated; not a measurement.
{"formula": "Ru0.75Ti0.25", "space_group": "P6_3/mmc", "property": "random alloy", "of": {"alloy": "Ru1-xTix", "x": 0.25}, "method": {"name": "r²SCAN on a special quasirandom cell of 60 atoms, at 0 K and without the entropy of mixing", "program": "The DFT code, and icet 4.0 for the arrangement", "known_error": "In our tests on six alloys of two metals, the mixing energy missed the measured or fitted one by 17 meV per atom on average, and by 48 in Cu–Au."}, "notes": ["Neither end member was found to have moments, and the cell was calculated without spin.", "The distances are means over each shared site's 12 nearest atoms.", "The formation energy is relative to hcp Ru and ω-Ti (lower in r²SCAN than its usual form)."], "values": {"mixing_energy_meV_per_atom": -199.6, "interaction_parameter_eV_per_shared_site": -1.064, "formation_energy_eV_per_atom": -0.194, "density_g_per_cm3": 10.32, "volume_Å3_per_atom": 14.12, "volume_above_vegards_law_percent": -1.8, "mean_nearest_neighbour_distances_Å": {"Ru–Ru": 2.71, "Ru–Ti": 2.7, "Ti–Ti": 2.91}}, "structure": {"cell": {"a": 2.735, "c": 4.362}, "sites": [[{"Ru": 0.75, "Ti": 0.25}, "2c", "1/3", "2/3", 0.25]], "relaxed_in": "r²SCAN", "starting_structure": "one between the relaxed Ru and Ti, both begun in the structure of Ru, which is a measured one from the Crystallography Open Database"}, "ground_state": {"method": "r²SCAN", "program": "dft", "energy_above_hull_meV_per_atom": 225}, "notes_on_the_results": {"notes": ["Among measured and predicted phases the hull is of TiRu (Pm-3m) and Ru in its lowest form, and lies 425 meV per atom below the end members in this structure, from which the mixing energy is taken.", "The mixing energy takes the end members on their usual meshes, and would be −198.7 meV per atom with them on the cell's own k-points. In our tests on small cells of metals, the k-points left errors of up to 4 meV per atom in the mixing energy.", "The structure is the supercell's average, in Ru's symmetry, and the atoms lie up to 0.28 Å from its sites. A learned potential took the relaxation's first steps, and DFT finished it.", "Another structure of this formula, one from the Materials Project in space group Pm-3m, lies 10 meV per atom below the crystal. That structure has a formation energy of −0.204 eV per atom and 14.0 Å³ per atom, and is listed with 4 atoms in its primitive cell. On its own mesh of k-points, that structure's gap is zero in r²SCAN."]}, "run_times": {"this_property": ["r²SCAN single point, 8 runs (2 atoms): from 1 s (1,764 k-points, light settings) to 37 s (3,750 k-points) on 4 vCPUs, summing to 99 s.", "r²SCAN single point (60 atoms, 5×5×5 k-mesh): 10 min on 16 vCPUs (AMD EPYC).", "r²SCAN relaxation, 4 runs (2 atoms): from 13 s (3,179 k-points, 5 steps) to 26 s (9,216 k-points, 4 steps) on 4 vCPUs, summing to 76 s.", "r²SCAN relaxation (60 atoms, 4×4×4 k-mesh, 4 steps): 20 min on 16 vCPUs (AMD EPYC).", "r²SCAN single point with band energies, 2 runs (2 atoms): 5 s (1,521 k-points, bands at 424 k-points) and 9 s (2,025 k-points, bands at 549 k-points) on 4 vCPUs (AMD EPYC).", "The learned potential PET-MAD, first guess at the structure, which DFT may not use (2 atoms): 13 s on 4 vCPUs (Intel Xeon).", "The learned potential PET-MAD, relaxations of the shaken end members, with the choice of their supercell (60 atoms): 28 s on 4 vCPUs (Intel Xeon).", "icet and the learned potential PET-MAD, search for a special quasirandom structure, and its relaxation to start DFT from (60 atoms): 35 s on 4 vCPUs (Intel Xeon).", "r²SCAN relaxation, unconverged (60 atoms, 4×4×4 k-mesh, 6 steps): 51 min on 16 vCPUs (AMD EPYC).", "Together these used 22 vCPU-hours.", "Its runs, timed or not, include those on its pure end members."]}}